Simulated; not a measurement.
{"formula": "Sr6Co(CN2)2N3", "space_group": "P2_12_12", "property": "electric field gradients and quadrupole couplings", "method": {"name": "r²SCAN", "program": "dft", "known_error": "In our tests on 74 crystals, none a known magnet or with a U, 83 quadrupole couplings lay typically 10% from the measured ones, but small ones can be far off, and in four salts with nearly degenerate d orbitals Fe's Mössbauer splittings were mostly 1.6 to 3 times too large."}, "notes": ["The gradients are for atoms at rest. Vzz is the tensor's principal value of largest size. A coupling is the size of eQVzz/h, for the isotope's tabulated quadrupole moment Q (Stone, IAEA, INDC(NDS)-0833, 2021). A site's number counts its element's sites in the structure's order.", "The gradients are those of the magnetic state, whose order, uneven filling of the orbitals or slight distortion can give a site a gradient or an asymmetry that the structure's symmetry forbids. Where it makes a site's atoms differ, the largest is given. An NQR line leaves out the hyperfine field of that order, which would split it.", "The remaining notes are on the crystal's structure and ground state.", "r²SCAN can choose the wrong magnetic order, or give one to a crystal that really has none."], "caution": "Some of these results are doubtful; see the notes after them.", "values": {"sites": {"Sr1": {"Vzz_1e21_V_per_m2": -4.17, "asymmetry": 0.68, "isotope": "87Sr", "quadrupole_coupling_size_MHz": 30.7, "highest_NQR_line_MHz": 4.93}, "Sr2": {"Vzz_1e21_V_per_m2": 8.34, "asymmetry": 0.32, "isotope": "87Sr", "quadrupole_coupling_size_MHz": 61.5, "highest_NQR_line_MHz": 10.2}, "Sr3": {"Vzz_1e21_V_per_m2": -4.51, "asymmetry": 0.86, "isotope": "87Sr", "quadrupole_coupling_size_MHz": 33.3, "highest_NQR_line_MHz": 5.19}, "Co": {"Vzz_1e21_V_per_m2": 1.4, "asymmetry": 0.35, "Vzz_axis": "at 84° to its shortest bond (to N)", "isotope": "59Co", "quadrupole_coupling_size_MHz": 14.2, "highest_NQR_line_MHz": 3.01}, "C": {"Vzz_1e21_V_per_m2": -3.8, "asymmetry": 0.06}, "N1": {"Vzz_1e21_V_per_m2": -0.4, "asymmetry": 0.82, "isotope": "14N", "quadrupole_coupling_size_MHz": 0.196, "highest_NQR_line_MHz": 0.187}, "N2": {"Vzz_1e21_V_per_m2": 1.2, "asymmetry": 0.9, "isotope": "14N", "quadrupole_coupling_size_MHz": 0.592, "highest_NQR_line_MHz": 0.577}, "N3": {"Vzz_1e21_V_per_m2": 1.75, "asymmetry": 0.16, "isotope": "14N", "quadrupole_coupling_size_MHz": 0.864, "highest_NQR_line_MHz": 0.681}, "N4": {"Vzz_1e21_V_per_m2": 1.11, "asymmetry": 0.85, "isotope": "14N", "quadrupole_coupling_size_MHz": 0.55, "highest_NQR_line_MHz": 0.53}}}, "structure": {"cell": {"a": 9.853, "b": 14.619, "c": 3.856}, "sites": [["Sr", "4c", 0.0723, 0.3897, 0.4384], ["Sr", "4c", 0.0936, 0.8377, 0.9936], ["Sr", "4c", 0.2453, 0.559, 0.9385], ["Co", "2a", 0, 0, 0.5223], ["C", "4c", 0.2294, 0.2213, 0.6864], ["N", "2b", 0, 0.5, 0.9333], ["N", "4c", 0.136, 0.2498, 0.8688], ["N", "4c", 0.1659, 0.947, 0.5259], ["N", "4c", 0.1687, 0.694, 0.4675]], "relaxed_in": "r²SCAN", "starting_structure": "a calculated one from the Materials Project"}, "ground_state": {"method": "r²SCAN", "program": "dft", "energy_above_hull_meV_per_atom": 0, "magnetic_order": "antiferromagnetic"}, "notes_on_the_results": {"notes": ["By Löwdin's projections, Co's d orbitals hold 7.61 electrons, and dxy + dx²−y² − (dxz + dyz)/2 − dz² is −0.45, with z along the axis of Vzz. These counts move charge from anions to cations, so they compare only between sites with like neighbours, and to about 0.03 electron. A positive imbalance makes Vzz more positive, but uneven p orbitals, which aren't counted, often outweigh it.", "Where the asymmetry is near 1, Vzz's sign and axis say little.", "The remaining notes are on the crystal's structure and ground state.", "Without a U, the gap in r²SCAN of a compound with moments on an open d shell can be several times too narrow."]}, "run_times": {"this_property": ["r²SCAN single point with electric field gradients (64 atoms, 36 k-points, spin-polarised): 2.2 min on 16 vCPUs (AMD EPYC).", "r²SCAN single point (64 atoms, 36 k-points, spin-polarised): 2.9 min on 16 vCPUs (Intel Xeon).", "Together these used 82 vCPU-minutes."]}}